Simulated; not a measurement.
{"formula": "Al(OH)2Cl·2H2O", "space_group": "C2/c", "property": "band gap", "method": {"name": "HSE06, without phonons or spin–orbit coupling, but for the values that name the coupling", "program": "dft"}, "notes": ["Coordinates of k are in the reciprocal axes of the conventional cell."], "structure": {"cell": {"a": 8.731, "b": 13.146, "c": 5.123, "beta": 124.44}, "sites": [["Al", "4e", 0, 0.0506, 0.25], ["O", "8f", 0.1399, 0.0399, 0.6851], ["O", "8f", 0.1503, 0.1642, 0.2705], ["H", "8f", 0.0906, 0.2166, 0.1055], ["H", "8f", 0.2492, 0.0769, 0.8429], ["H", "8f", 0.268, 0.1502, 0.2961], ["Cl", "4e", 0, 0.6648, 0.25]], "relaxed_in": "r²SCAN+rVV10", "starting_structure": "a measured one from the Crystallography Open Database"}, "values": {"band_gap_eV": 7.06, "gap_type": "indirect, but nearly direct", "valence_top_at": "zone-boundary point k = (0.5, 0.5, 0)", "conduction_bottom_at": "Γ", "least_direct_gap_eV": 7.09, "least_direct_gap_at": "Γ", "band_gap_with_spin_orbit_eV": 7.06}, "ground_state": {"method": "r²SCAN+rVV10", "program": "dft", "energy_above_hull_meV_per_atom": 8, "band_gap_eV": 5.79, "magnetic_order": "none"}, "notes_on_the_results": {"notes": ["Spin–orbit coupling doesn't change the gap in r²SCAN on this structure, and so is taken not to change HSE06's."], "on_the_method": {"known_error": "In our tests on 19 crystals other than halides to which it gave over 6 eV, HSE06 missed the measured gap, mostly an edge of absorption, by 0.65 eV on average, and was usually too narrow."}}, "run_times": {"this_property": ["HSE06 single point with band energies (24 atoms, 36 k-points, bands at 4 k-points): 17 s on 16 vCPUs (AMD EPYC).", "r²SCAN single point (24 atoms, 45 k-points): 9 s on 4 vCPUs (AMD EPYC).", "r²SCAN single point (24 atoms, 160 k-points): 7 s on 16 vCPUs (AMD EPYC).", "r²SCAN single point with band energies (24 atoms, 45 k-points, bands at 97 k-points): 8 s on 16 vCPUs (AMD EPYC).", "r²SCAN single point with band energies (24 atoms, 45 k-points, bands at 12 k-points): 11 s on 4 vCPUs (AMD EPYC).", "r²SCAN+SOC single point with band energies (24 atoms, 45 k-points, with a search for the band edges over many further k-points): 11 s on 16 vCPUs (AMD EPYC).", "Together these used 13 vCPU-minutes.", "Of these, the runs added for a study of the band edges with spin–orbit coupling (methods run: r²SCAN, r²SCAN+SOC) used 8.3 vCPU-minutes.", "A calculation may also rest on runs that weren't added for it."]}}